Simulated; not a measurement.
{"formula": "CoSc2SnO6", "space_group": "R3", "property": "magnetic ground state among collinear orders", "method": {"name": "r²SCAN+U (U = 2.3 eV on Co)", "program": "dft", "known_error": "On oxides and halides with a U in our tests, it told rightly whether a magnet has a net moment or is an antiferromagnet in 158 of 184, missed measured ordered moments by 0.3 μB on average, and gave an order to 10 of 11 that really have none. Its competing phases and elements may have used one too. Put on one zero, their energies agreed within 0.13 meV per atom in nine of ten, but about one magnetic run in fifty ended in another state."}, "notes": ["The moments are spins alone, and a site's is that within a sphere whose radius is about 0.4 of its atom's shortest bond.", "A label such as O2 counts that element's sites, in the structure's order.", "The values with spin–orbit coupling rest on a further run, with no atom moved and the spins started along c. All the others leave it out.", "In our tests on oxides, the gap in r²SCAN with a U missed measured ones by 0.5 eV on average, and was about as often too wide as too narrow."], "caution": "Some of these results are doubtful; see the notes after them.", "values": {"magnetic_order": "antiferromagnetic", "kind_of_order_is_decided_in_this_method": true, "net_moment_μB_per_formula_unit": 0.0, "site_moments_μB": {"Co": [2.6, -2.6], "O2": [0.03, -0.03]}, "with_spin_orbit": {"sizes_of_spin_moments_μB": {"Co": 2.6}}, "without_it_on_the_same_k_points": {"sizes_of_spin_moments_μB": {"Co": 2.6}}, "list_of_orders": [{"order": "the ground state's order (spins opposed in none of the Co–Co pairs at 5.31 Å and all at 5.65 Å)", "energy_meV_per_magnetic_atom": -0.7}, {"order": "spins opposed in 2/3 of the Co–Co pairs at 5.31 Å and 2/3 at 5.65 Å", "energy_meV_per_magnetic_atom": -0.1}, {"order": "parallel spins", "energy_meV_per_magnetic_atom": 0}, {"order": "spins opposed in 2/3 of the Co–Co pairs at 5.31 Å and 1/3 at 5.65 Å", "energy_meV_per_magnetic_atom": 0.1}]}, "structure": {"cell": {"a": 5.306, "c": 14.249}, "sites": [["Co", "3a", 0, 0, 0], ["Sc", "3a", 0, 0, 0.2145], ["Sc", "3a", 0, 0, 0.7143], ["Sn", "3a", 0, 0, 0.5064], ["O", "9b", 0.0072, 0.3091, 0.1094], ["O", "9b", 0.0387, 0.6692, 0.274]], "relaxed_in": "r²SCAN+U (U = 2.3 eV on Co)", "starting_structure": "a calculated one from the Alexandria database"}, "ground_state": {"method": "r²SCAN+U", "program": "dft", "energy_above_hull_meV_per_atom": 44}, "notes_on_the_results": {"notes": ["By their coarse meshes of k-points, the list's energies can be several meV off.", "The lowest orders that were compared lie within 1 meV per magnetic atom of each other, so in this method the crystal would order only below about 10 K, if at all, unless other pairs of spins couple more strongly.", "Spins are parallel out to 5.31 Å, and opposed in all of the Co–Co pairs at 5.65 Å and in all at 7.75 Å. The spins form alternating (001) layers, 4.7 Å apart.", "This is the lowest state found from five collinear starts. The list's distances and energies, per Co, are from rougher runs with fewer k-points, on the structure relaxed from parallel spins. With the full k-points, and relaxed only where that promised a gain, this state lies 0.7 meV per Co below parallel spins. Relaxing this order promised next to no gain, so its structure is the one to which the parallel start relaxed. The list leaves out the state without moments, which lies at +2668.", "The electrons with a U may settle in several states, and this is the lowest that a search found in this cell."]}}